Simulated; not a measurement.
{"formula": "KCl", "space_group": "Fm-3m", "property": "the elastic constants, and the bulk, shear and Young's moduli, in a hybrid", "method": {"name": "small strains in a hybrid, starting from the crystal as relaxed in HSEsol", "program": "dft", "run_in": "HSEsol", "as_run": ["The DFT code strained the relaxed crystal in HSEsol. Its stresses are corrected for a coarse k-mesh by runs of r²SCAN."], "in_general": "The crystal is strained slightly along each independent direction, in the hybrid that relaxed it and its own magnetic order. Each cell's atoms are relaxed on a coarse k-mesh, and r²SCAN's change of stress on a fine one corrects for that, except in a magnetic or correlated insulator, or where a strain nearly closes r²SCAN's gap. The moduli are Hill's means at 0 K. The DFT code relaxes the crystal and each strained cell's atoms, and gives the stresses. Our own scripts combine them and fit the constants."}, "notes": ["The DFT code strained the relaxed crystal in HSEsol. Its stresses are corrected for a coarse k-mesh by runs of r²SCAN."], "structure": {"cell": {"a": 6.24}, "sites": [["K", "4a", 0, 0, 0], ["Cl", "4b", 0.5, 0.5, 0.5]], "relaxed_in": "HSEsol", "starting_structure": "a measured one from the Crystallography Open Database"}, "values": {"bulk_modulus_in_GPa": 19, "shear_modulus_in_GPa": 10, "Young's_modulus_in_GPa": 26}, "notes_on_the_results": {"notes": ["Elastic constants in GPa (atoms relaxed under strains of about 1%): C₁₁ = 44.6, C₁₂ = 6.2, C₄₄ = 6.7.", "A polycrystal, by Hill's mean: bulk modulus 19.0 GPa, shear modulus 10.4 GPa, Young's modulus 26.3 GPa, Poisson's ratio 0.27.", "Held at the hybrid's lattice and not its own, and with its atoms relaxed, r²SCAN gives a bulk modulus of 21.7 GPa and a shear modulus of 10.9 GPa."]}, "run_times": {"this_calculation": ["r²SCAN relaxation in a fixed cell for the elastic constants, 3 runs (2 atoms, 7×7×7 k-mesh, 1 step): 3 to 4 s each on 4 vCPUs, summing to 10 s.", "HSEsol relaxation in a fixed cell for the elastic constants, 2 runs (2 atoms, 4×4×4 k-mesh, 1 step): 6 to 7 s each on 16 vCPUs (AMD EPYC).", "r²SCAN single point for the elastic constants, 4 runs (2 atoms): from 1 s (4×4×4 k-mesh) to 3 s (7×7×7 k-mesh) on 4 vCPUs (AMD EPYC), summing to 8 s.", "Together these used 4.7 vCPU-minutes."]}}